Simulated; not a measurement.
{"fragment": "iPr-dad", "formula": "C8H16N2", "abbreviations": {"iPr-dad": "1,4-diisopropyl-1,4-diazabutadiene, C8H16N2"}, "face": "CoSi₂(110)", "about": "Part of a network of reactions for the thermal atomic layer deposition of CoSi2 on itself. The slab was cut from the crystal at rev-vdW-DF2's lattice (a = 5.349 Å), and is 7.6 Å thick, with its lowest 60% of atoms held and Co and Si outermost. In rev-vdW-DF2 its surface energy is 16% above that of the lowest face that was tried, (111), at chemical potentials midway between those of the film's equilibria with its two neighbouring solids. In rev-vdW-DF2's tests of this slab with Cl, CO and an adatom, a finer k-mesh than the energies' moved an energy of adsorption by up to 0.03 eV (1.8%), a wider cell (where the site was the same) by 0.02 eV (1.3%), and more held layers by 0.03 eV (1.8%), where the percentages are of those energies' mean size.", "method": "Plane-wave PAW DFT. rev-vdW-DF2 made the structures and vibrations, from starts that learned potentials proposed, and r²SCAN+rVV10, optB88-vdW and RPBE are single points on those structures. optB88-vdW is close kin to rev-vdW-DF2, so their agreement shows little, and RPBE has no dispersion, so it binds large fragments too weakly. A star marks what is adsorbed. Each fragment is alone in its cell on a clean face, where a film that grows is crowded and rough. Energies are electronic, with no zero-point energy unless they say so. The slab is Co40Si80, with its lowest 72 atoms held, in a cell of 1.62 nm² by 25 Å, with a dipole correction. Its k-mesh is 2×2 shifted for structures and 2×2 shifted for energies, which are extrapolated from a Gaussian smearing of 0.2 eV. Each energy had a search for lower electronic states. rev-vdW-DF2's also tested for a magnet, and the other methods have spin only where it found one. Free molecules and solids were relaxed in rev-vdW-DF2 too, in cells and meshes of their own, and each method has one cutoff for them and the slab. Atoms count as bonded within 1.22 times the sum of their covalent radii plus 0.1 Å, and hollows of different stacking aren't told apart. Wavenumbers are with the slab held still, so by the reduced mass the stretch of a bond to one of its atoms is too low, by up to about half where that atom is much the lighter.", "search": "The learned potential PET-MAD relaxed 112 starts, which were made by docking it at random sites. It then tried 96 changes to the lowest. Another learned potential relaxed 144 more starts. DFT relaxed 4 of the proposed structures.", "known_errors": ["Against 9 binding energies of H, O and small molecules on Ru, Rh and Ir, derived from measurements, the mean absolute error was 0.33 eV (29% of the mean size) in rev-vdW-DF2, 0.49 (43%) in r²SCAN+rVV10, 0.33 (29%) in optB88-vdW and 0.29 (25%) in RPBE. In rev-vdW-DF2, all of them were too strong. RPBE's error is mostly that of NH₃ and two alkanes, which it binds too weakly or not at all. In rev-vdW-DF2, 7 differences between them of over 0.2 eV (0.61 on average) were 25% off, and 100% had the right sign. So rev-vdW-DF2 missed our pass mark (0.2 eV and 25%, with differences under 50% off and 85% right in sign). Trends between faces are barely tested. No measured case had a halogen, a precursor or a large ligand, or was on Mo or a compound.", "A random 75 early fragments were searched again, about three times as hard and from another seed. In rev-vdW-DF2 that found a state over 0.1 eV lower (3% of a mean formation energy) in 6 of them, by at most 0.8 eV. The larger ones among them had had about 50 to 65 starts on PET-MAD, where later ones have 112."], "first_starts_that_became_something_else_on_PET-MAD": {"CH3CH(CH3)NCHCNCH(CH3)CH3* + H*": 1}, "adsorption_energy_eV": {"reaction": "iPr-dad(g) → iPr-dad*", "rev-vdW-DF2": -2.69, "r²SCAN+rVV10": -3.12, "optB88-vdW": -2.74, "RPBE": -0.35, "range": "2.77 eV, 124% of their mean size (0.43 eV without RPBE)", "signs": "agree"}, "formation_energy_eV": {"reaction": "8 CH4(g) + 2 NH3(g) → iPr-dad* + 11 H2(g)", "rev-vdW-DF2": 5.6, "r²SCAN+rVV10": 6.28, "optB88-vdW": 5.44, "RPBE": 9.25, "range": "3.81 eV, 57% of their mean size (0.84 eV without RPBE)", "signs": "agree"}, "desorption": {"about": "Whole, by detailed balance with an ideal gas, assuming that every collision sticks with no barrier, on 15 sites a nm². It may react sooner. The adsorbate's atoms vibrate harmonically on a rigid slab, with imaginary modes and those under 50 cm⁻¹ raised to that, which understates the entropy of what is loosely bound.", "°C": [200, 300, 400], "rev-vdW-DF2_zero_point_change_on_adsorbing_eV": 0.06, "free_energy_of_adsorption_at_10_Pa_eV": {"rev-vdW-DF2": [-1.07, -0.74, -0.42], "r²SCAN+rVV10": [-1.5, -1.17, -0.85], "optB88-vdW": [-1.11, -0.79, -0.46]}, "log10_rate_constant_per_s": {"rev-vdW-DF2": [-7.6, -2.7, 0.6], "r²SCAN+rVV10": [-12.1, -6.5, -2.6], "optB88-vdW": [-8.0, -3.1, 0.3], "range": [4.5, 3.8, 3.2]}, "unbound_at_this_structure_or_too_weakly_bound_for_a_rate_in": ["RPBE"]}, "in_rev-vdW-DF2": {"bonded": "N to 2 Si; N to 1 Co and 1 Si", "bonds_to_the_slab_Å": {"N11–Si(s)": [1.96, 2.01], "N16–Si(s)": [1.87], "N16–Co(s)": [2.11]}, "own_bonds_Å": {"C1–C5": 1.52, "C5–C7": 1.52, "C5–N11": 1.52, "N11–C12": 1.43, "C12–C14": 1.34, "C14–N16": 1.42, "N16–C17": 1.53, "C17–C19": 1.52, "C17–C23": 1.53}, "bader_charge_e": -1.4, "bader_charges_e": {"C1": 0.01, "C5": 0.27, "C7": 0.01, "N11": -1.46, "C12": 0.28, "C14": 0.32, "N16": -1.31, "C17": 0.28, "C19": 0.02, "C23": 0.01}, "work_function_eV": {"clean": 5.1, "with_it": 4.16}, "d_band_centre_of_the_bonded_atoms_when_clean_eV": -1.16, "largest_move_of_a_slab_atom_Å": 0.22, "wavenumbers_cm-1": "68 79 87 91 101 112 176 189 197 214 228 240 258 261 285 310 324 374 404 426 492 530 538 629 717 735 807 834 885 893 901 906 915 925 926 937 1046 1102 1108 1116 1124 1151 1159 1286 1290 1310 1336 1344 1344 1352 1362 1367 1389 1416 1423 1427 1433 1436 1444 1448 1454 1630 2907 2917 2922 2928 2933 2937 2982 2991 3002 3005 3008 3011 3013 3019 3028 3047", "poses_and_their_eV_above_it_on_the_structures_mesh": [["N to 2 Si; N to 1 Co and 1 Si", 0.0], ["N to 1 Si; C to 1 Si; C to 1 Co and 1 Si; N to 2 Si", 0.03], ["N to 1 Co; C to 1 Si; N to 1 Si", 0.03], ["N to 1 Co and 1 Si (×2); C to 1 Si (×2)", 0.15]], "structure_Å": "C1 0.00 0.00 3.11; H2 0.70 -0.55 2.46; H3 0.57 0.80 3.60; H4 -0.37 -0.68 3.89; C5 -1.13 0.64 2.31; H6 -0.69 1.40 1.65; C7 -2.17 1.30 3.21; H8 -1.67 2.08 3.81; H9 -2.63 0.58 3.89; H10 -2.96 1.79 2.61; N11 -1.81 -0.34 1.35; C12 -2.27 -1.50 2.03; H13 -1.47 -2.04 2.55; C14 -3.48 -2.08 2.08; H15 -3.50 -3.00 2.68; N16 -4.74 -1.71 1.55; C17 -5.77 -1.71 2.68; H18 -6.73 -1.58 2.17; C19 -5.54 -0.51 3.58; H20 -6.35 -0.44 4.32; H21 -5.52 0.43 3.00; H22 -4.59 -0.59 4.13; C23 -5.84 -3.03 3.45; H24 -5.00 -3.16 4.15; H25 -5.88 -3.89 2.77; H26 -6.77 -3.03 4.04; Si(s) -2.92 0.53 -0.02; Si(s) -0.64 -1.07 -0.11; Co(s) -5.08 -0.23 0.09; Si(s) -5.29 -2.58 -0.02"}, "run_times": ["a search for a fragment's poses with the learned potential PET-MAD (146 atoms): 1,291 s on 16 vCPUs (AMD EPYC).", "relaxations with a learned potential, and not DFT (146 atoms): 41 s on one shared H100.", "rev-vdW-DF2 relaxation of a slab, 5 runs (120 to 146 atoms): 55 to 559 s each on 16 vCPUs (AMD EPYC, Intel Xeon).", "rev-vdW-DF2 single point on a slab, with a search for lower electronic states, 4 runs (120 to 146 atoms): 35 to 829 s each on 16 vCPUs (AMD EPYC, Intel Xeon).", "r²SCAN+rVV10 single point on a slab, with a search for lower electronic states, 2 runs (120 to 146 atoms): 319 to 339 s each on 16 vCPUs (AMD EPYC, Intel Xeon).", "optB88-vdW single point on a slab, with a search for lower electronic states, 2 runs (120 to 146 atoms): 44 to 81 s each on 16 vCPUs (AMD EPYC, Intel Xeon).", "RPBE single point on a slab, with a search for lower electronic states, 2 runs (120 to 146 atoms): 58 to 92 s each on 16 vCPUs (Intel Xeon).", "rev-vdW-DF2 force constants of an adsorbate by finite differences in the DFT code, 5 runs (146 atoms): 766 to 2,184 s each on 16 vCPUs (AMD EPYC, Intel Xeon)."]}